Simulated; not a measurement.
{"formula": "Sc2WMoC3", "space_group": "Cm", "property": "relaxed structure and formation energy", "method": {"name": "r²SCAN", "program": "dft", "known_error": "On alloys and other crystals with few anions or none in our tests, it missed measured formation enthalpies by 0.05 eV per atom and volumes by 1.5% on average. Its competing phases and elements may have used any of our builds. Put on one zero, their energies agreed within 0.13 meV per atom in nine of ten, but about one magnetic run in fifty ended in another state."}, "notes": ["A learned potential took the relaxation's first steps, and DFT finished it. No distortion of lower symmetry was looked for, except any that an order of spins or orbitals brings, so the crystal may be unstable against one.", "The values with spin–orbit coupling rest on a further run, with no atom moved. All the others leave it out.", "The hull is built from a list of measured and predicted phases of these elements, in the same method. Most of those were relaxed by a learned potential and then loosely by DFT, which in a few left the potential's cell as it was.", "In our tests the cohesive energies of 22 transition metals missed by 0.4 eV per atom on average, and a compound carries its elements' errors in proportion.", "The states at the Fermi level are averaged over about 0.1 eV.", "A label such as Sc1 counts that element's sites, in the structure's order.", "Our list of phases has no other structure of this formula, so none was compared."], "structure": {"cell": {"a": 10.96, "b": 3.192, "c": 5.464, "beta": 108.07}, "sites": [["Sc", "2a", 0, 0, 0], ["Sc", "2a", 0.2322, 0, 0.6871], ["W", "2a", 0.4665, 0, 0.5065], ["Mo", "2a", 0.7648, 0, 0.1743], ["C", "2a", 0.3705, 0, 0.0991], ["C", "2a", 0.6159, 0, 0.8395], ["C", "2a", 0.8639, 0, 0.5858]], "relaxed_in": "r²SCAN", "before_relaxation": {"source": "a calculated one from the Open Quantum Materials Database", "space_group": "Cm", "cell": {"a": 10.96, "b": 3.195, "c": 5.466, "beta": 107.57}, "sites": [["Sc", "2a", 0, 0, 0], ["Sc", "2a", 0.2332, 0, 0.6885], ["W", "2a", 0.4685, 0, 0.5059], ["Mo", "2a", 0.7639, 0, 0.1767], ["C", "2a", 0.3706, 0, 0.0989], ["C", "2a", 0.6165, 0, 0.8408], ["C", "2a", 0.8649, 0, 0.5878]]}}, "values": {"formation_energy_eV_per_atom": -0.519, "energy_above_hull_meV_per_atom": 0, "cohesive_energy_eV_per_atom": 6.88, "band_gap_eV": 0.0, "states_at_fermi_level_per_eV_per_atom": 0.29, "unenhanced_sommerfeld_coefficient_mJ_per_K2_per_mol_of_atoms": 0.67, "density_g_per_cm3": 7.42, "volume_Å3_per_atom": 12.98, "magnetic_order": "none", "formation_energy_with_spin_orbit_eV_per_atom": -0.513, "band_gap_with_spin_orbit_eV": 0.0, "states_at_fermi_level_with_spin_orbit_per_eV_per_atom": 0.29, "dimensions_of_bonding": 3, "is_polar": true, "nearest_neighbours_Å": {"Mo–C": 2.04, "W–C": 2.04, "Sc–C": 2.29}, "neighbours": {"Sc1": "5 C (1 at 2.29, 2 at 2.31 and 2 at 2.37 Å), 3 Mo (1 at 3.01 and 2 at 3.19 Å), 4 W (2 at 3.06 and 2 at 3.31 Å) and 5 Sc (2 at 3.19, 2 at 3.31 and 1 at 3.48 Å)", "Sc2": "5 C (1 at 2.29, 2 at 2.33 and 2 at 2.35 Å), 3 W (1 at 3.02 and 2 at 3.20 Å), 4 Mo (2 at 3.03 and 2 at 3.34 Å) and 5 Sc (2 at 3.19, 2 at 3.31 and 1 at 3.48 Å)", "W": "4 C (1 at 2.04, 2 at 2.07 and 1 at 2.15 Å), 2 Mo at 2.87 Å, 7 Sc at 3.02 to 3.31 Å and 2 W at 3.19 Å", "Mo": "4 C (1 at 2.04, 2 at 2.09 and 1 at 2.17 Å), 2 W at 2.87 Å, 7 Sc at 3.01 to 3.34 Å and 2 Mo at 3.19 Å", "C1": "2 Mo at 2.09 Å, 1 W at 2.15 Å and 3 Sc (1 at 2.29 and 2 at 2.31 Å)", "C2": "1 W at 2.04 Å, 1 Mo at 2.04 Å (W–C–Mo 180°) and 4 Sc (2 at 2.35 and 2 at 2.37 Å)", "C3": "2 W at 2.07 Å, 1 Mo at 2.17 Å and 3 Sc (1 at 2.29 and 2 at 2.33 Å)"}, "lowest_mixture_of_other_formulas": [{"formula": "Sc2Mo2C3", "space_group": "C2/m", "share_of_atoms": 0.5, "formation_energy_eV_per_atom": -0.527, "structure_is_from": "OQMD"}, {"formula": "Sc2W2C3", "space_group": "C2/m", "share_of_atoms": 0.5, "formation_energy_eV_per_atom": -0.507, "structure_is_from": "OQMD"}], "energy_above_that_mixture_meV_per_atom": -2}, "notes_on_the_results": {"notes": ["Through its 5 C, Sc1 shares edges with 5 Sc, 2 W and 1 Mo, and corners with 2 Sc (Sc–C–Sc 179°), 2 W and 5 Mo. Through its 5 C, Sc2 shares edges with 5 Sc, 1 W and 2 Mo, and corners with 2 Sc (Sc–C–Sc 179°), 5 W and 2 Mo. Through its 4 C, W shares edges with 3 Sc and 2 Mo, and corners with 7 Sc, 2 W (W–C–W 101°) and 1 Mo. Through its 4 C, Mo shares edges with 3 Sc and 2 W, and corners with 7 Sc, 1 W and 2 Mo (Mo–C–Mo 100°).", "The formation energy is relative to hcp Sc (ferromagnetic in r²SCAN, unlike the real metal; the moments lower that metal by about 40 meV per Sc atom), bcc W, bcc Mo and graphite.", "No lower state came from starting with parallel or opposed spins.", "Its electrons could fill whole bands, but these overlap the next by at least 1.06 eV."]}, "run_times": {"relaxation_and_ground_state": ["The learned potential PET-MAD, first guess at the structure, which DFT may not use (7 atoms): 10 s on 4 vCPUs (AMD EPYC).", "r²SCAN single point, 9 runs (7 atoms): from 14 s (120 k-points, spin-polarised) to 40 s (972 k-points) on 4 vCPUs (AMD EPYC), summing to 3.6 min.", "r²SCAN single point, 4 runs (14 atoms, spin-polarised, light settings): from 20 s (196 k-points) to 42 s (216 k-points) on 16 vCPUs (AMD EPYC), summing to 1.9 min.", "r²SCAN relaxation (7 atoms, 432 k-points, 6 steps): 11 s on 16 vCPUs (AMD EPYC).", "r²SCAN single point with band energies (7 atoms, 525 k-points, bands at 614 k-points): 23 s on 16 vCPUs (AMD EPYC).", "r²SCAN single point with density of states (7 atoms, 225 k-points, 1,800-point k-mesh for the density of states): 9 s on 16 vCPUs (AMD EPYC).", "r²SCAN+SOC single point with density of states (7 atoms, 225 k-points, 1,800-point k-mesh for the density of states): 33 s on 16 vCPUs (AMD EPYC).", "Together these used 66 vCPU-minutes."]}}